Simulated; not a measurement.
{"material": "amorphous Ge₀.₉Zr₀.₁O₂ on monolayer MoS₂", "family": "amorphous insulators on monolayer channels", "design": {"channel": "MoS2", "host": "Ge", "guest": "Zr", "share": 0.1, "nitrogen": 0}, "what": "one cell of amorphous Ge₀.₉Zr₀.₁O₂", "formula": "Zr4Ge34O76", "method": "Quenched from the melt with the learned potential PET-MAD, which also gave the vibrations, and relaxed with its cell in r²SCAN (our DFT code). The gap with vibrations is from one snapshot, so its difference from the gap at rest is noisy. A gap is at Γ. It passes over one filled level for every 20 anions, and up to as many empty ones that are spread over fewer than ten atoms. The optical permittivity is from r²SCAN in VASP.", "check_against_measurements": {"summary": "This method failed its check, against 20 barriers for holes by photoemission on MoS₂ and WS₂ of one or more layers. A change of insulator was 1.31 eV off (root mean square), where 0.5 was allowed and predicting no change gives 1.28. The values were 1.0 eV off, and the worst, one each of TiO₂ and ZnO, 2.5 eV. Three changes of channel on silica were 0.95 eV off, against 0.57. Six conduction edges by internal photoemission were from 0.4 eV too low to 1.4 eV too high. These figures are from before hydrogen was tethered to the anions in the melt. The channel's gap, which the barrier for electrons subtracts, is unchecked, as are the density, the permittivity and the bonds.", "properties": {}}, "caveats": ["By our own rule, a cell is partly crystallised if its cations' strongest Bragg peak is over half a perfect crystal's. Glassy ones have 0.15 to 0.4 of it, and some lie between.", "The hybrid's gaps of these glasses can miss those of real films by about 2 eV either way. Silica's is 9.9 eV against a measured 8.9 (Afanas'ev and Stesmans, 2000)."], "quench_ps": 15.0, "partly_crystallised": false, "density_g_cm3": 3.43, "optical_permittivity_zz": 2.536, "gap_ev": {"r2scan": 4.063, "hse06": 5.252, "dielectric_dependent_pbe0": 7.543, "dielectric_dependent_pbe0_with_vibrations": 6.943}, "cations": {"Ge": {"anions_around": 4.0, "median_bond_angstrom": 1.747}, "Zr": {"anions_around": 4.5, "median_bond_angstrom": 1.966}}, "largest_force_left_ev_angstrom": 0.026, "structure_from_learned_potential": {"lattice_angstrom": [[12.472, 0.0, 0.0], [0.0, 12.472, 0.0], [0.0, 0.0, 12.472]], "sites_fractional": [["O", 0.4365, 0.217, 0.4458], ["Ge", 0.9544, 0.2908, 0.0622], ["O", 0.5814, 0.3829, 0.1938], ["O", 0.2919, 0.2955, 0.6175], ["Ge", 0.6899, 0.4474, 0.7417], ["O", 0.4153, 0.8103, 0.5216], ["O", 0.6809, 0.4584, 0.6018], ["O", 0.3185, 0.1202, 0.0183], ["Ge", 0.2831, 0.5663, 0.3772], ["O", 0.1858, 0.9332, 0.9992], ["O", 0.9523, 0.3666, 0.1793], ["Ge", 0.6074, 0.2459, 0.1795], ["O", 0.2617, 0.886, 0.6583], ["Zr", 0.5953, 0.7809, 0.8327], ["O", 0.09, 0.7848, 0.1849], ["O", 0.3073, 0.0245, 0.823], ["Ge", 0.5643, 0.222, 0.7664], ["Ge", 0.1093, 0.2573, 0.8788], ["O", 0.1149, 0.1184, 0.894], ["Zr", 0.9711, 0.6699, 0.6156], ["O", 0.1273, 0.6881, 0.6091], ["O", 0.1658, 0.0185, 0.2722], ["O", 0.5704, 0.7879, 0.3621], ["O", 0.6973, 0.5719, 0.3861], ["O", 0.3384, 0.6678, 0.683], ["Ge", 0.0607, 0.7184, 0.3068], ["O", 0.3257, 0.7368, 0.0644], ["O", 0.5175, 0.2528, 0.64], ["Ge", 0.637, 0.9001, 0.4142], ["O", 0.5243, 0.023, 0.9581], ["O", 0.3178, 0.4443, 0.3172], ["Ge", 0.6773, 0.5743, 0.5244], ["O", 0.685, 0.9028, 0.8721], ["O", 0.8256, 0.4639, 0.7741], ["O", 0.1502, 0.0917, 0.6594], ["O", 0.5963, 0.1725, 0.2967], ["O", 0.6757, 0.8727, 0.5467], ["Ge", 0.4823, 0.4892, 0.8626], ["Zr", 0.0954, 0.1618, 0.5267], ["O", 0.4722, 0.8283, 0.7489], ["O", 0.3805, 0.0805, 0.283], ["Ge", 0.2686, 0.3726, 0.2072], ["Ge", 0.4352, 0.6619, 0.0251], ["O", 0.0943, 0.7046, 0.949], ["Ge", 0.7952, 0.115, 0.0765], ["Ge", 0.7654, 0.7888, 0.6126], ["O", 0.3674, 0.3663, 0.1098], ["O", 0.3938, 0.5855, 0.9112], ["O", 0.9525, 0.6656, 0.7706], ["O", 0.2679, 0.5311, 0.511], ["O", 0.6264, 0.0967, 0.7648], ["Ge", 0.8291, 0.5652, 0.3376], ["O", 0.9865, 0.5192, 0.5595], ["O", 0.0834, 0.3029, 0.0087], ["Ge", 0.4881, 0.4374, 0.1044], ["Ge", 0.2493, 0.1271, 0.3042], ["O", 0.2344, 0.3029, 0.8376], ["O", 0.7973, 0.5678, 0.1997], ["O", 0.9506, 0.9748, 0.2459], ["Ge", 0.3991, 0.2104, 0.5796], ["Ge", 0.4833, 0.7152, 0.4449], ["O", 0.3742, 0.0776, 0.6159], ["Ge", 0.2303, 0.5977, 0.6281], ["Ge", 0.0532, 0.9649, 0.3406], ["O", 0.4697, 0.5737, 0.1298], ["O", 0.5337, 0.4183, 0.9723], ["O", 0.1685, 0.4522, 0.1499], ["O", 0.8527, 0.7805, 0.1781], ["O", 0.2196, 0.2431, 0.23], ["O", 0.0023, 0.2998, 0.7956], ["O", 0.5158, 0.2021, 0.0856], ["O", 0.0134, 0.2976, 0.5117], ["Ge", 0.4895, 0.1156, 0.365], ["Ge", 0.8812, 0.6531, 0.1282], ["O", 0.5474, 0.7272, 0.9762], ["O", 0.7524, 0.9196, 0.3388], ["O", 0.0786, 0.4444, 0.3515], ["O", 0.6594, 0.3216, 0.7926], ["O", 0.7425, 0.1165, 0.9475], ["Ge", 0.9855, 0.6335, 0.9005], ["O", 0.4616, 0.22, 0.8631], ["Ge", 0.9873, 0.4236, 0.4597], ["Ge", 0.2673, 0.0223, 0.6889], ["O", 0.5997, 0.5425, 0.8002], ["Ge", 0.83, 0.9107, 0.2232], ["O", 0.0227, 0.0495, 0.4476], ["Ge", 0.6471, 0.0332, 0.8885], ["O", 0.5483, 0.007, 0.4297], ["O", 0.0659, 0.8336, 0.3911], ["O", 0.0073, 0.596, 0.1757], ["O", 0.1749, 0.6389, 0.3264], ["Ge", 0.9198, 0.3997, 0.855], ["O", 0.7404, 0.2243, 0.1457], ["O", 0.4177, 0.4174, 0.7619], ["Ge", 0.4513, 0.1412, 0.9795], ["O", 0.9377, 0.6602, 0.3673], ["O", 0.7674, 0.9858, 0.1228], ["O", 0.8609, 0.3428, 0.9693], ["O", 0.3982, 0.6453, 0.3608], ["Zr", 0.1767, 0.7874, 0.0535], ["O", 0.7898, 0.6553, 0.5567], ["O", 0.9297, 0.1536, 0.0786], ["Ge", 0.2859, 0.3789, 0.7325], ["O", 0.0111, 0.4959, 0.9018], ["O", 0.2221, 0.1626, 0.4372], ["Ge", 0.047, 0.4631, 0.2155], ["O", 0.8753, 0.6545, 0.9898], ["O", 0.705, 0.7401, 0.7275], ["O", 0.2025, 0.4897, 0.7145], ["Ge", 0.2285, 0.0483, 0.9362], ["O", 0.5522, 0.6349, 0.5395], ["O", 0.8998, 0.8185, 0.6079], ["Ge", 0.3729, 0.8009, 0.655], ["O", 0.8658, 0.4392, 0.3879]]}, "structure_after_r2scan": {"lattice_angstrom": [[12.282, 0.111, -0.059], [0.111, 12.532, 0.316], [-0.059, 0.316, 12.75]], "sites_fractional": [["O", 0.4503, 0.2159, 0.458], ["Ge", 0.952, 0.2867, 0.0645], ["O", 0.5789, 0.3809, 0.1844], ["O", 0.2978, 0.2881, 0.6266], ["Ge", 0.685, 0.458, 0.7428], ["O", 0.3922, 0.8043, 0.5107], ["O", 0.675, 0.4635, 0.6053], ["O", 0.3177, 0.1036, 0.0116], ["Ge", 0.2909, 0.5646, 0.3745], ["O", 0.1725, 0.932, 0.9926], ["O", 0.9432, 0.3685, 0.1707], ["Ge", 0.5935, 0.2431, 0.1722], ["O", 0.2582, 0.8824, 0.6594], ["Zr", 0.5977, 0.7748, 0.8201], ["O", 0.0942, 0.7806, 0.1885], ["O", 0.3052, 0.0151, 0.8205], ["Ge", 0.5673, 0.2291, 0.7798], ["Ge", 0.1095, 0.2608, 0.8821], ["O", 0.1137, 0.1219, 0.8846], ["Zr", 0.978, 0.6556, 0.6172], ["O", 0.1328, 0.6785, 0.5915], ["O", 0.171, 0.0269, 0.2787], ["O", 0.5603, 0.8035, 0.3631], ["O", 0.6951, 0.5899, 0.3893], ["O", 0.3392, 0.661, 0.6814], ["Ge", 0.0662, 0.7237, 0.3131], ["O", 0.3212, 0.7392, 0.0536], ["O", 0.522, 0.248, 0.6519], ["Ge", 0.6462, 0.8956, 0.4182], ["O", 0.548, 0.0353, 0.9831], ["O", 0.3209, 0.4471, 0.3122], ["Ge", 0.6754, 0.5801, 0.5242], ["O", 0.672, 0.9009, 0.8608], ["O", 0.822, 0.4734, 0.7775], ["O", 0.1492, 0.0883, 0.6553], ["O", 0.6001, 0.1826, 0.2969], ["O", 0.6775, 0.862, 0.5501], ["Ge", 0.4764, 0.4949, 0.8596], ["Zr", 0.0893, 0.1586, 0.5235], ["O", 0.4772, 0.8211, 0.7273], ["O", 0.3871, 0.0797, 0.3051], ["Ge", 0.2682, 0.3801, 0.2056], ["Ge", 0.4312, 0.6651, 0.0135], ["O", 0.0862, 0.7024, 0.9557], ["Ge", 0.7933, 0.1079, 0.0844], ["Ge", 0.7753, 0.7816, 0.6151], ["O", 0.3593, 0.3858, 0.103], ["O", 0.3856, 0.5888, 0.907], ["O", 0.9673, 0.6529, 0.7708], ["O", 0.2913, 0.5283, 0.5082], ["O", 0.6437, 0.1112, 0.7855], ["Ge", 0.8245, 0.5815, 0.3327], ["O", 0.9886, 0.5144, 0.5473], ["O", 0.0834, 0.2913, 0.0122], ["Ge", 0.4865, 0.4444, 0.0971], ["Ge", 0.2544, 0.1323, 0.3131], ["O", 0.2372, 0.306, 0.844], ["O", 0.7812, 0.5949, 0.2006], ["O", 0.9559, 0.9674, 0.2506], ["Ge", 0.407, 0.2047, 0.5876], ["Ge", 0.4758, 0.7213, 0.4392], ["O", 0.3786, 0.0711, 0.6189], ["Ge", 0.2396, 0.5897, 0.6177], ["Ge", 0.0602, 0.9663, 0.3439], ["O", 0.4748, 0.5798, 0.1195], ["O", 0.5319, 0.4232, 0.9691], ["O", 0.1604, 0.454, 0.1477], ["O", 0.8583, 0.7989, 0.1506], ["O", 0.2316, 0.2474, 0.2322], ["O", 0.0049, 0.3152, 0.7985], ["O", 0.4793, 0.2014, 0.1052], ["O", 0.0019, 0.294, 0.5048], ["Ge", 0.5014, 0.1208, 0.3743], ["Ge", 0.8745, 0.6642, 0.1217], ["O", 0.5422, 0.7301, 0.9615], ["O", 0.7693, 0.8789, 0.3524], ["O", 0.0729, 0.435, 0.3426], ["O", 0.6546, 0.3343, 0.8004], ["O", 0.782, 0.0678, 0.9564], ["Ge", 0.9797, 0.632, 0.9051], ["O", 0.463, 0.2207, 0.873], ["Ge", 0.9828, 0.4227, 0.4508], ["Ge", 0.2677, 0.0166, 0.6881], ["O", 0.5929, 0.5536, 0.7962], ["Ge", 0.8333, 0.9047, 0.2323], ["O", 0.0233, 0.0462, 0.4462], ["Ge", 0.6605, 0.0289, 0.8989], ["O", 0.5772, 0.0158, 0.434], ["O", 0.0826, 0.8338, 0.3926], ["O", 0.9959, 0.5945, 0.1679], ["O", 0.1688, 0.628, 0.3365], ["Ge", 0.9148, 0.4032, 0.8609], ["O", 0.7108, 0.2197, 0.103], ["O", 0.4196, 0.4192, 0.7627], ["Ge", 0.452, 0.1399, 0.9891], ["O", 0.9347, 0.6735, 0.3563], ["O", 0.7509, 0.0011, 0.166], ["O", 0.8569, 0.3286, 0.9652], ["O", 0.4008, 0.6499, 0.3514], ["Zr", 0.1686, 0.7865, 0.0523], ["O", 0.7919, 0.6497, 0.563], ["O", 0.9243, 0.1547, 0.1048], ["Ge", 0.2893, 0.3727, 0.7332], ["O", 0.9983, 0.4936, 0.9232], ["O", 0.2202, 0.1683, 0.4398], ["Ge", 0.0364, 0.4626, 0.21], ["O", 0.8648, 0.6617, 0.9852], ["O", 0.7245, 0.7364, 0.7344], ["O", 0.2025, 0.4815, 0.7017], ["Ge", 0.2255, 0.0433, 0.9286], ["O", 0.5491, 0.6436, 0.5371], ["O", 0.9119, 0.8062, 0.602], ["Ge", 0.3683, 0.7943, 0.646], ["O", 0.8613, 0.4516, 0.3779]]}, "run_times": ["r²SCAN and HSE06 on the channel in our DFT code, 2 runs (3 to 12 atoms): 8 to 30 s each on 16 vCPUs (AMD EPYC, Intel Xeon).", "melt, quench and vibrations of the glass with PET-MAD, 6 runs (114 atoms): 2,086 to 2,244 s each on 4 vCPUs (AMD EPYC).", "r²SCAN relaxation of the glass in our DFT code, 6 runs (114 atoms): 181 to 609 s each on 16 vCPUs (AMD EPYC, Intel Xeon).", "levels of the glass in our DFT code, once with HSE06 and twice with dielectric-dependent PBE0, 6 runs (114 atoms): 412 to 1,887 s each on 16 vCPUs (AMD EPYC, Intel Xeon).", "melt and quench of the film with PET-MAD, 16 runs (135 atoms): 2,010 to 2,545 s each on 4 vCPUs (AMD EPYC).", "relaxation of the sheet on the film with PET-MAD and D3, 16 runs (171 atoms): 427 to 682 s each on 4 vCPUs (AMD EPYC).", "r²SCAN+rVV10 relaxation of the stack in our DFT code, 16 runs (171 atoms): 68 to 166 s each on 16 vCPUs (AMD EPYC, Intel Xeon)."]}